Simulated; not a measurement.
{"formula": "Dy(IO3)3", "space_group": "P2_1/c", "property": "electric field gradients and quadrupole couplings", "method": {"name": "r²SCAN", "program": "our DFT code", "known_error": "In our tests on 74 crystals, 83 quadrupole couplings of various elements lay typically 10% from the measured ones, and within 25% four times in five, though small ones can be far off."}, "notes": ["The gradients are for atoms at rest. Vzz is the tensor's principal value of largest size. A coupling is the size of eQVzz/h, for the isotope's tabulated quadrupole moment Q (Stone, IAEA, INDC(NDS)-0833, 2021). A site's number counts its element's sites in the structure's order.", "Spin–orbit coupling is left out, which can move the gradients at and beside I. In our tests it moved some heavy elements' by next to nothing, and Bi's in Bi₂Se₃ by over half.", "Any hyperfine field from the 4f moments of Dy is left out.", "The remaining notes are on the crystal's structure and ground state.", "Dy is calculated as trivalent, with its 4f electrons held in the core, so their moment and levels are left out. Its PAW file is pslibrary's, regenerated with an added f projector that was set by agreement with VASP.", "The gap in r²SCAN is usually too narrow, but the 4f levels that are left out, above all Pr's and Tb's, can really lie inside a wide gap, and make the real one narrower still.", "The ground state's values with spin–orbit coupling are our DFT code's without it, plus the changes that VASP finds in r²SCAN, since our DFT code can't add it with our PAW files that hold 4f electrons in the core."], "structure": {"cell": {"a": 8.718, "b": 6.03, "c": 16.512, "beta": 114.62}, "sites": [["Dy", "4e", 0.1471, 0.211, 0.1038], ["I", "4e", 0.0763, 0.1861, 0.3572], ["I", "4e", 0.3555, 0.6488, 0.521], ["I", "4e", 0.4185, 0.5988, 0.8012], ["O", "4e", 0.0567, 0.0573, 0.6863], ["O", "4e", 0.0914, 0.607, 0.6689], ["O", "4e", 0.1212, 0.1272, 0.472], ["O", "4e", 0.1272, 0.6253, 0.4884], ["O", "4e", 0.3442, 0.5868, 0.889], ["O", "4e", 0.3422, 0.1741, 0.2558], ["O", "4e", 0.3529, 0.0668, 0.9415], ["O", "4e", 0.3628, 0.0134, 0.6368], ["O", "4e", 0.3934, 0.0256, 0.1179]], "relaxed_in": "r²SCAN", "starting_structure": "a calculated one from the Materials Project"}, "values": {"sites": {"Dy": {"Vzz_1e21_V_per_m2": null}, "I1": {"Vzz_1e21_V_per_m2": -56.3, "asymmetry": 0.1, "Vzz_axis": "at 53° to its shortest bond (to O)", "isotope": "127I", "quadrupole_coupling_size_MHz": 937, "highest_NQR_line_MHz": 280}, "I2": {"Vzz_1e21_V_per_m2": -58.0, "asymmetry": 0.17, "Vzz_axis": "at 57° to its shortest bond (to O)", "isotope": "127I", "quadrupole_coupling_size_MHz": 965, "highest_NQR_line_MHz": 288}, "I3": {"Vzz_1e21_V_per_m2": -53.8, "asymmetry": 0.06, "Vzz_axis": "at 57° to its shortest bond (to O)", "isotope": "127I", "quadrupole_coupling_size_MHz": 894, "highest_NQR_line_MHz": 268}, "O1": {"Vzz_1e21_V_per_m2": 13.5, "asymmetry": 0.1, "isotope": "17O", "quadrupole_coupling_size_MHz": 8.36, "highest_NQR_line_MHz": 2.5}, "O2": {"Vzz_1e21_V_per_m2": 13.3, "asymmetry": 0.25, "isotope": "17O", "quadrupole_coupling_size_MHz": 8.24, "highest_NQR_line_MHz": 2.44}, "O3": {"Vzz_1e21_V_per_m2": 15.1, "asymmetry": 0.13, "isotope": "17O", "quadrupole_coupling_size_MHz": 9.38, "highest_NQR_line_MHz": 2.8}, "O4": {"Vzz_1e21_V_per_m2": 13.8, "asymmetry": 0.24, "isotope": "17O", "quadrupole_coupling_size_MHz": 8.55, "highest_NQR_line_MHz": 2.54}, "O5": {"Vzz_1e21_V_per_m2": 14.5, "asymmetry": 0.18, "isotope": "17O", "quadrupole_coupling_size_MHz": 8.96, "highest_NQR_line_MHz": 2.67}, "O6": {"Vzz_1e21_V_per_m2": 14.7, "asymmetry": 0.01, "isotope": "17O", "quadrupole_coupling_size_MHz": 9.13, "highest_NQR_line_MHz": 2.74}, "O7": {"Vzz_1e21_V_per_m2": 14.3, "asymmetry": 0.44, "isotope": "17O", "quadrupole_coupling_size_MHz": 8.85, "highest_NQR_line_MHz": 2.56}, "O8": {"Vzz_1e21_V_per_m2": 14.4, "asymmetry": 0.07, "isotope": "17O", "quadrupole_coupling_size_MHz": 8.89, "highest_NQR_line_MHz": 2.67}, "O9": {"Vzz_1e21_V_per_m2": 14.1, "asymmetry": 0.04, "isotope": "17O", "quadrupole_coupling_size_MHz": 8.72, "highest_NQR_line_MHz": 2.62}}}, "ground_state": {"method": "r²SCAN", "program": "our DFT code", "energy_above_hull_meV_per_atom": 0, "magnetic_order_without_4f_moments": "none"}, "notes_on_the_results": {"notes": ["In 10²¹ V/m², Vzz comes out as +10.9 (asymmetry 0.57) at Dy. That isn't given as a value, since the 4f electrons are frozen as a round shell, which leaves out their own gradient.", "By Löwdin's projections, I1's p orbital along the axis of Vzz holds 1.15 electrons, and the two across it 0.83 each on average; I2's p orbital along the axis of Vzz holds 1.14 electrons, and the two across it 0.83 each on average; I3's p orbital along the axis of Vzz holds 1.17 electrons, and the two across it 0.84 each on average. These counts move charge from anions to cations, so they compare only between sites with like neighbours, and to about 0.03 electron. In our tests such counts followed large changes of a gradient, but not always those of about 10%."]}, "run_times": {"this_property": ["Our DFT code, r²SCAN single point with electric field gradients (52 atoms, 48 k-points): 41 s on 16 vCPUs (AMD EPYC).", "Our DFT code, r²SCAN single point (52 atoms, 48 k-points): 61 s on 16 vCPUs (AMD EPYC).", "Together these used 27 vCPU-minutes."]}}